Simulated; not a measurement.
{"formula": "AuGa2", "space_group": "Fm-3m", "property": "relaxed structure and ground state", "method": {"name": "r²SCAN0", "program": "dft", "in_general": "The crystal is relaxed with density functional theory in a plane-wave PAW code, using r²SCAN0, a hybrid of r²SCAN with a quarter of exact exchange, with spin. DFT starts from a learned potential's guess (PET-MAD or PET-OMat) where that lies near the starting structure, and from the starting structure too where the guess goes far. A few collinear magnetic orders are tried wherever a moment survives, and the relaxation keeps the starting symmetry unless such an order lowers it. All this is at 0 K, for perfectly ordered crystals, without zero-point energy, spin–orbit coupling, a Hubbard U or long-range dispersion forces. Here r²SCAN relaxes each crystal first and searches its magnetic orders. r²SCAN0 then relaxes it again on a coarser k-mesh, and its energy is corrected to the usual mesh by the change that r²SCAN shows between the two. In HSE06, where we tested it, that leaves an error of about 2 meV per atom in an insulator, and up to 20 in a metal. Where both functionals give a crystal no moments and a gap of over 0.15 eV, and r²SCAN shows that the coarser mesh displaces its structure, that is corrected in the same way."}, "notes": ["r²SCAN0 began from r²SCAN's result, and ran on a coarser k-mesh. Its energy is corrected to the usual mesh by the change that r²SCAN shows between the two, which in a metal leaves it uncertain by 5 to 20 meV per atom."], "values": {"volume_Å3_per_atom": 18.3, "density_g_per_cm3": 10.17, "formation_energy_eV_per_atom": -0.231, "band_gap_eV": 0.0, "magnetic_order": "none"}, "structure": {"cell": {"a": 6.033}, "sites": [["Au", "4a", 0, 0, 0], ["Ga", "8c", 0.25, 0.25, 0.25]], "relaxed_in": "r²SCAN0", "starting_structure": "a measured one from the Crystallography Open Database", "before_relaxation": {"space_group": "Fm-3m", "cell": {"a": 6.063}, "sites": [["Au", "4a", 0, 0, 0], ["Ga", "8c", 0.25, 0.25, 0.25]]}}, "measured": ["Measured at an unlisted temperature: a = 6.063 Å (Wyckoff, Crystal Structures, volume 1, 1963; COD 9009000). The relaxed volume is 1.5% smaller."], "notes_on_the_results": {"notes": ["Relaxed AuGa₂: space group Fm-3m, 3 atoms in the primitive cell, 18.30 Å³ per atom, 10.17 g/cm³", "Neighbours: Au has 8 Ga at 2.61 Å [cube]. Ga has 4 Au at 2.61 Å and 6 Ga at 3.02 Å.", "Formation energy: −0.231 eV per atom, from fcc Au (space group Fm-3m) and α-Ga (space group Cmce).", "Magnetism: no moments. No lower state with moments came from a search in r²SCAN.", "r²SCAN had relaxed the crystal to 18.91 Å³ per atom.", "Band gap (r²SCAN0): none, so it is a metal."]}, "run_times": {"this_calculation": ["r²SCAN single point, 6 runs (3 atoms): from 3 s (8×8×8 k-mesh, spin-polarised, light settings) to 6 s (16×16×16 k-mesh) on 4 vCPUs, summing to 26 s.", "r²SCAN relaxation, 2 runs (3 atoms, 5 steps): 3 s (9×9×9 k-mesh) and 14 s (16×16×16 k-mesh) on 4 vCPUs.", "r²SCAN0 relaxation (3 atoms, 7×7×7 k-mesh, 5 steps): 49 s on 16 vCPUs (AMD EPYC).", "Together these used 16 vCPU-minutes."]}}